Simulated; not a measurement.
{"formula": "Ca6P3O", "space_group": "Cmc2_1", "property": "relaxed structure and formation energy", "method": {"name": "r²SCAN+rVV10", "program": "dft"}, "notes": ["A learned potential took the relaxation's first steps, and DFT finished it. No distortion of lower symmetry was looked for, except any that an order of spins or orbitals brings, so the crystal may be unstable against one.", "The hull is built from a list of measured and predicted phases of these elements, in the same method. Most of those were relaxed by a learned potential and then loosely by DFT, which in a few left the potential's cell as it was.", "The states at the Fermi level are averaged over about 0.1 eV.", "A label such as Ca1 counts that element's sites, in the structure's order.", "The formation energy is relative to fcc Ca, black P (measured enthalpies usually start from red P or else from white P, which lies higher) and O₂ molecules.", "Our list of phases has no other structure of this formula, so none was compared."], "caution": "Some of these results are doubtful; see the notes after them.", "structure": {"cell": {"a": 11.118, "b": 13.734, "c": 6.687}, "sites": [["Ca", "4a", 0, 0.0413, 0], ["Ca", "4a", 0, 0.2174, 0.4853], ["Ca", "8b", 0.1485, 0.2616, 1.0004], ["Ca", "8b", 0.1561, 0.4812, 0.4696], ["P", "4a", 0, 0.3844, 0.7511], ["P", "8b", 0.1828, 0.1067, 0.6972], ["O", "4a", 0, 0.1822, 0.1586]], "relaxed_in": "r²SCAN+rVV10", "before_relaxation": {"source": "a calculated one from the Alexandria database", "space_group": "Cmc2_1", "cell": {"a": 11.147, "b": 13.911, "c": 6.736}, "sites": [["Ca", "4a", 0, 0.0468, 0], ["Ca", "4a", 0, 0.2169, 0.4759], ["Ca", "8b", 0.1509, 0.2638, 0.9833], ["Ca", "8b", 0.1601, 0.4818, 0.4605], ["P", "4a", 0, 0.3868, 0.7377], ["P", "8b", 0.1822, 0.1071, 0.6891], ["O", "4a", 0, 0.1908, 0.1472]]}}, "values": {"formation_energy_eV_per_atom": -1.578, "energy_above_hull_meV_per_atom": 115, "cohesive_energy_eV_per_atom": 4.26, "band_gap_eV": 0.0, "states_at_fermi_level_per_eV_per_atom": 0.3, "unenhanced_sommerfeld_coefficient_mJ_per_K2_per_mol_of_atoms": 0.71, "density_g_per_cm3": 2.27, "volume_Å3_per_atom": 25.53, "magnetic_order": "ferromagnetic", "kind_of_order_is_decided_in_this_method": false, "net_moment_μB_per_formula_unit": 0.76, "dimensions_of_bonding": 3, "is_polar": true, "nearest_neighbours_Å": {"Ca–O": 2.21, "Ca–P": 2.83}, "neighbours": {"Ca1": "1 O at 2.21 Å and 4 P (2 at 3.01 and 2 at 3.16 Å) [CaOP₄ square pyramid]", "Ca2 and Ca3": "1 O at 2.24 Å and 3 P at 2.89 to 2.96 Å [CaOP₃, with angles of 89 to 140°]", "Ca4": "4 P at 2.83 to 2.92 Å [CaP₄ tetrahedron, angles 102 to 127°]", "P1": "7 Ca at 2.88 to 2.92 Å", "P2": "7 Ca at 2.83 to 3.16 Å", "O": "4 Ca (1 at 2.21 and 3 at 2.24 Å)"}, "shortest_distances_of_other_pairs_Å": {"Ca–Ca": 3.3}, "lowest_mixture_of_other_formulas": [{"formula": "Ca4P2O", "space_group": "I4/mmm", "share_of_atoms": 0.7, "formation_energy_eV_per_atom": -1.931, "structure_is_from": "the Materials Project"}, {"formula": "Ca5P3", "space_group": "P6_3/mcm", "share_of_atoms": 0.267, "formation_energy_eV_per_atom": -1.28, "structure_is_by_analogy": true}, {"formula": "Ca", "share_of_atoms": 0.033}], "energy_above_that_mixture_meV_per_atom": 115}, "notes_on_the_results": {"notes": ["Through its 4 P and 1 O, Ca1 shares edges with 8 Ca, and corners with 11 Ca (Ca–O/P–Ca 114 to 157°). Through their 3 P and 1 O, Ca2 and Ca3 each share edges with 4 Ca, and corners with 13 Ca (Ca–O/P–Ca 85 to 172°). Through its 4 P, Ca4 shares edges with 5 Ca, and corners with 14 Ca (Ca–P–Ca 87 to 172°).", "The magnetic order is undecided, since a rougher run with opposed spins, which are slight within the atomic spheres, ended near or below parallel spins and wasn't followed up. DFT often gives a metal weak moments that the real one lacks, so this one's may not be real."], "on_the_method": {"known_error": "On compounds with a large volume per atom in our tests, it missed measured formation enthalpies by 0.06 eV per atom and volumes by 1.7% on average. Its competing phases and elements may have used any of our builds. Put on one zero, their energies agreed within 0.13 meV per atom in nine of ten, but about one magnetic run in fifty ended in another state."}}, "run_times": {"relaxation_and_ground_state": ["The learned potential PET-MAD, first guess at the structure, which DFT may not use (20 atoms): 21 s on 4 vCPUs (Intel Xeon).", "r²SCAN+rVV10 single point (20 atoms, 16 k-points, spin-polarised): 33 s on 4 vCPUs (Intel Xeon).", "r²SCAN+rVV10 single point, 10 runs: from 10 s (20 atoms, 72 k-points, light settings) to 2.0 min (20 atoms, 192 k-points, spin-polarised) on 16 vCPUs (Intel Xeon), summing to 8.3 min.", "r²SCAN+rVV10 relaxation, 2 runs (20 atoms, 90 k-points): 69 s (5 steps) and 3.5 min (spin-polarised, 6 steps) on 16 vCPUs.", "r²SCAN+rVV10 single point with band energies (20 atoms, 192 k-points, bands at 102 k-points, spin-polarised): 2.5 min on 16 vCPUs (Intel Xeon).", "Together these used 4.2 vCPU-hours."]}}